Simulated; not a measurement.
{"formula": "Pd5Cu", "space_group": "C2/m", "property": "plasma frequency and Fermi velocity", "method": {"name": "r²SCAN", "program": "The DFT code and BoltzTraP2 26.3.1", "known_error": "In our tests on 28 metals, its plasma frequencies missed the measured ones by 13% in the median and were mostly too high, most of all in the magnets Fe and FeSn, at 1.7 and 2.6 times the measured."}, "notes": ["BoltzTraP2 interpolated the bands from 14274 irreducible k-points. The sums over the Fermi surface are at 300 K, without spin–orbit coupling. The plasma frequency is Drude's, unscreened. All electrons are taken to have one mean free path λ, which isn't calculated. Correlations that make electrons heavier are left out.", "These are the figures of the magnetic order that is given, and can change much with that order."], "caution": "The crystal's structure or ground state is in some doubt; see the notes after the results.", "structure": {"cell": {"a": 4.734, "b": 8.219, "c": 4.726, "beta": 109.37}, "sites": [["Pd", "2a", 0, 0, 0], ["Pd", "4g", 0, 0.336, 0], ["Pd", "4h", 0, 0.1664, 0.5], ["Cu", "2d", 0, 0.5, 0.5]], "relaxed_in": "r²SCAN", "starting_structure": "a calculated one from the Alexandria database"}, "values": {"plasma_frequency_eV": 5.33, "rms_fermi_velocity_1e5_m_per_s": 3.72, "resistivity_times_mean_free_path_1e-16_ohm_m2": 8.57, "lowest_plasma_frequency_eV": 4.9, "highest_plasma_frequency_eV": 5.68, "resistivity_times_mean_free_path_along_best_axis_1e-16_ohm_m2": 7.5, "resistivity_times_mean_free_path_along_worst_axis_1e-16_ohm_m2": 9.64, "spin_polarisation_of_current_percent": 12}, "ground_state": {"method": "r²SCAN", "program": "dft", "energy_above_hull_meV_per_atom": 11, "magnetic_order": "ferromagnetic"}, "notes_on_the_results": {"notes": ["The plasma frequency is 5.68 eV at 6° from the normal to the bc plane, 5.38 along b and 4.90 at 6° from c, with a root mean square of 5.33.", "The resistivity times λ is 7.50 × 10⁻¹⁶ Ω m² at 6° from the normal to the bc plane, 8.85 along b and 9.64 at 6° from c, with a harmonic mean of 8.57.", "The mean plasma frequency is 3.99 eV for the majority spin and 3.53 eV for the minority spin, which add in squares. In these sums the two spins have 0.25 and 0.89 states per eV and atom, with root-mean-square velocities of 5.94 and 2.79 × 10⁵ m/s. With one relaxation time, the current's spin polarisation is 12%, in favour of the majority spin.", "The remaining notes are on the crystal's structure and ground state.", "Another structure of this formula, one from Alexandria in space group Cmmm, lies 10 meV per atom below the crystal.", "DFT often gives a metal weak moments that the real one lacks, so this one's may not be real."]}, "run_times": {"this_property": ["r²SCAN single point with band energies, 43 runs (6 atoms, 972 k-points, spin-polarised): from 16 s (bands at 327 k-points) to 43 s (bands at 545 k-points) on 16 vCPUs, summing to 18 min.", "BoltzTraP2, band interpolation and Boltzmann transport, 3 runs (6 atoms, 18 bands): from 36 s (256 irreducible k-points) to 49 s (1,686 irreducible k-points) on 4 vCPUs (Intel Xeon), summing to 2.0 min.", "BoltzTraP2, band interpolation and Boltzmann transport, 2 runs (6 atoms, 18 bands): 4.0 min (4,906 irreducible k-points) and 12 min (14,274 irreducible k-points) on 32 vCPUs (AMD EPYC).", "Together these used 13 vCPU-hours."]}}